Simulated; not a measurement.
{"formula": "Cs3Mn2InBr9", "space_group": "P-3m1", "property": "relaxed structure and formation energy", "method": {"name": "r²SCAN+U+rVV10 (U = 1.7 eV on Mn)", "program": "dft", "known_error": "On oxides and halides with a U in our tests, it missed measured formation enthalpies by 0.03 eV per atom and volumes by 2% on average. Its competing phases and elements may have used any of our builds. Put on one zero, their energies agreed within 0.13 meV per atom in nine of ten, but about one magnetic run in fifty ended in another state."}, "notes": ["A learned potential took the relaxation's first steps, and DFT finished it. No distortion of lower symmetry was looked for, except any that an order of spins or orbitals brings, so the crystal may be unstable against one.", "The hull is built from a list of measured and predicted phases of these elements, in the same method. Most of those were relaxed by a learned potential and then loosely by DFT, which in a few left the potential's cell as it was.", "The energies of the metals with a U, and of O₂, F₂ and Cl₂, each have a shift that is fitted to measured formation enthalpies.", "The states at the Fermi level are averaged over about 0.1 eV.", "A label such as Cs1 counts that element's sites, in the structure's order.", "The formation energy is relative to bcc Cs, Mn's fitted energy, fcc In and solid Br₂.", "Our list of phases has no other structure of this formula, so none was compared.", "r²SCAN+U+rVV10 can choose the wrong magnetic order, or give one to a crystal that really has none."], "caution": "Some of these results are doubtful; see the notes after them.", "values": {"formation_energy_eV_per_atom": -1.526, "energy_above_hull_meV_per_atom": 47, "band_gap_eV": 0.0, "states_at_fermi_level_per_eV_per_atom": 0.2, "unenhanced_sommerfeld_coefficient_mJ_per_K2_per_mol_of_atoms": 0.46, "density_g_per_cm3": 4.57, "volume_Å3_per_atom": 32.53, "magnetic_order": "antiferromagnetic", "kind_of_order_is_decided_in_this_method": true, "net_moment_μB_per_formula_unit": 0.0, "dimensions_of_bonding": 3, "is_polar": false, "nearest_neighbours_Å": {"Mn–Br": 2.67, "In–Br": 2.83, "Cs–Br": 3.86}, "neighbours": {"Cs1": "12 Br at 3.86 Å [CsBr₁₂ cuboctahedron]", "Cs2": "12 Br (9 at 3.86 and 3 at 3.87 Å) [CsBr₁₂ cuboctahedron]", "Mn": "6 Br (3 at 2.67 and 3 at 2.69 Å) [MnBr₆ octahedron]", "In": "6 Br at 2.83 Å [InBr₆ octahedron]", "Br1": "2 Mn at 2.69 Å (180° apart) and 4 Cs at 3.86 Å", "Br2": "1 Mn at 2.67 Å, 1 In at 2.83 Å (Mn–Br–In 179°) and 4 Cs (3 at 3.86 and 1 at 3.87 Å)"}, "lowest_mixture_of_other_formulas": [{"formula": "CsMnBr3", "space_group": "P6_3/mmc", "share_of_atoms": 0.667, "formation_energy_eV_per_atom": -1.643, "structure_is_from": "the Materials Project"}, {"formula": "Cs3In2Br9", "space_group": "P6_3/mmc", "share_of_atoms": 0.311, "formation_energy_eV_per_atom": -1.537, "structure_is_from": "Alexandria"}, {"formula": "In", "share_of_atoms": 0.022}], "energy_above_that_mixture_meV_per_atom": 47}, "structure": {"cell": {"a": 7.718, "c": 9.461}, "sites": [["Cs", "1a", 0, 0, 0], ["Cs", "2d", "1/3", "2/3", 0.3329], ["Mn", "2d", "1/3", "2/3", 0.8412], ["In", "1b", 0, 0, 0.5], ["Br", "3e", 0.5, 0, 0], ["Br", "6i", 0.1727, 0.8273, 0.6734]], "relaxed_in": "r²SCAN+U+rVV10 (U = 1.7 eV on Mn)", "before_relaxation": {"source": "a calculated one from the Alexandria database", "space_group": "P-3m1", "cell": {"a": 7.834, "c": 9.611}, "sites": [["Cs", "1a", 0, 0, 0], ["Cs", "2d", "1/3", "2/3", 0.3308], ["Mn", "2d", "1/3", "2/3", 0.8404], ["In", "1b", 0, 0, 0.5], ["Br", "3e", 0.5, 0, 0], ["Br", "6i", 0.1745, 0.8255, 0.6773]]}}, "notes_on_the_results": {"notes": ["Through its 6 Br, Mn shares corners with 3 Mn (Mn–Br–Mn 180°) and 3 In. Through its 6 Br, In shares corners with 6 Mn. That count leaves out Cs.", "Occupations of the d shells' natural orbitals, out of 1 for each spin, with U = 1.7 eV on Mn: Mn, majority 1.00 × 3, 0.99 × 2 and minority 0.11 × 2, 0.03 × 3.", "The electrons with a U may settle in several states, and this is the lowest that a search found in this cell.", "Its Fermi level lies about 0.9 eV above a gap of about 1.0 eV, with 2 electrons between them for every 30 atoms, and about 1.0 eV below a gap of about 1.3 eV, with 2 holes between them for every 30 atoms.", "The crystal comes out as a metal with its U, which suits insulators: a U favours moments, and an order of charges or orbitals that would open a gap can be missed."]}, "run_times": {"relaxation_and_ground_state": ["The learned potential PET-OMat, first guess at the structure, which DFT may not use (15 atoms): 5 s on 4 vCPUs (AMD EPYC).", "r²SCAN+U+rVV10 single point, 2 runs (15 atoms, 18 k-points, spin-polarised): 24 to 30 s each on 4 vCPUs (Intel Xeon).", "r²SCAN+U+rVV10 single point, 13 runs (spin-polarised): from 5 s (30 atoms, 9 k-points, light settings) to 45 s (30 atoms, 144 k-points) on 16 vCPUs, summing to 5.2 min.", "r²SCAN+U+rVV10 search for the lowest filling of the orbitals, 2 runs (spin-polarised, light settings): 57 s (30 atoms, 4 k-points) and 61 s (15 atoms, 9 k-points) on 4 vCPUs (Intel Xeon).", "r²SCAN+U+rVV10 relaxation (15 atoms, 100 k-points, spin-polarised, 5 steps): 42 s on 16 vCPUs (Intel Xeon).", "r²SCAN+U+rVV10 single point with band energies (30 atoms, 144 k-points, bands at 51 k-points, spin-polarised): 2.1 min on 16 vCPUs (Intel Xeon).", "Together these used 2.4 vCPU-hours."]}}